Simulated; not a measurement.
{"formula": "HgMnCl4", "space_group": "R-3m", "property": "refractive index and optical absorption", "method": {"name": "r²SCAN+U+rVV10 by independent particles, moved to HSE06's gap, without excitons, local fields, phonons or spin–orbit coupling", "program": "dft", "known_error": "We have no test on magnets, and in our tests on 54 other crystals with direct gaps over 1.2 eV, it missed the refractive index measured below the gap by 3% on average."}, "notes": ["In a magnet one shift for all transitions is crude, and those within an ion's own shell, which colour many such crystals, are missing. Local fields would lower the index and the absorption most for light polarised perpendicular to its layers. In our tests on four layered semiconductors, that index less the one within the layers was 0.2 to 0.6 too high, so a large birefringence may be half the real one, and a small one many times too small or of the wrong sign. If p, d or f levels of Hg form a band edge, spin–orbit coupling mixes them, which can brighten a weak or forbidden transition, though not one that parity forbids.", "The onsets share the error of HSE06's gap. We have no test on such magnets, and in our tests on 44 magnetic insulators of 3d metals HSE06 missed the measured gap by 0.7 eV on average.", "The remaining notes are on the crystal's structure and ground state.", "In our tests on five chlorides and bromides, the gap in r²SCAN with a U was up to 1.5 eV too narrow.", "r²SCAN+U+rVV10 can choose the wrong magnetic order, or give one to a crystal that really has none."], "caution": "The crystal's structure or ground state is in some doubt; see the notes after the results.", "values": {"refractive_index_at_long_wavelengths": 1.93, "electronic_permittivity": 3.72, "refractive_index_at_589_nm": 1.97, "refractive_index_at_589_nm_by_polarisation": {"across c": 1.99, "along c": 1.95}, "birefringence_at_long_wavelengths": 0.038, "birefringence_at_589_nm": 0.04, "abbe_number": 27, "onset_of_direct_absorption_at_1_per_μm_eV": 4.11, "onset_above_band_gap_eV": 0.68, "onset_of_direct_absorption_at_10_per_μm_eV": 4.96, "direct_absorption_at_589_nm_per_μm": 0, "efficiency_of_an_ideal_solar_cell_0.5_μm_thick_by_direct_absorption_percent": 0.2}, "structure": {"cell": {"a": 3.787, "c": 35.011}, "sites": [["Hg", "3a", 0, 0, 0], ["Mn", "3b", 0, 0, 0.5], ["Cl", "6c", 0, 0, 0.2051], ["Cl", "6c", 0, 0, 0.377]], "relaxed_in": "r²SCAN+U+rVV10 (U = 1.7 eV on Mn)", "starting_structure": "a calculated one, made by putting other elements into a structure from the Materials Project or the Crystallography Open Database and relaxing it with the learned potential PET-OMat"}, "ground_state": {"method": "r²SCAN+U+rVV10", "program": "dft", "energy_above_hull_meV_per_atom": 22, "magnetic_order": "ferromagnetic", "kind_of_order_is_decided_in_this_method": false}, "notes_on_the_results": {"notes": ["Every transition is moved up by 0.82 eV, which makes the least direct gap 3.43 eV, as in HSE06. That is also its band gap.", "The transition across r²SCAN+U+rVV10's least direct gap, at Γ, is forbidden or nearly so: its Kane energy 2|p|²/m is under 0.01 eV. The first transition at that point whose mean Kane energy is 1 eV or more lies 1.00 eV higher.", "Direct absorption that is under 1 per μm, but can still matter in a thick piece, begins at the least direct gap of 3.43 eV.", "The polarisations' onsets lie close together: their spread, from where one reaches 1 per μm to where all do, is 0.08 eV.", "Up to 10 eV, the mean ε₂, smoothed by 0.1 eV, has peaks of 4.8 at 6.2 eV, 3.6 at 7.4 eV and 4.6 at 8.4 eV.", "The remaining notes are on the crystal's structure and ground state.", "The magnetic order is undecided, since the lowest states are too close to rank with confidence."]}, "run_times": {"this_property": ["HSE06 single point with band energies (6 atoms, 64 k-points, bands at 3 k-points, spin-polarised): 25 s on 16 vCPUs (Intel Xeon).", "r²SCAN+U+rVV10 single point with independent-particle optics (6 atoms, 338 k-points, 169-point k-mesh for the optics, 67 bands, k·p interpolation between the k-points, spin-polarised): 50 s on 4 vCPUs (Intel Xeon).", "r²SCAN+U+rVV10 single point with independent-particle optics (6 atoms, 338 k-points, 1 k-point for the optics, 18 empty bands, spin-polarised): 57 s on 4 vCPUs (Intel Xeon).", "Together these used 14 vCPU-minutes."]}}